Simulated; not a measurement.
{"series": "on α-cristobalite SiO₂(101) with 4.9 single silanols per nm²: first GaEt₃ binds at O–H and loses Et as C₂H₆; and in this step H₂O replaces the grafted group's Et with OH, releasing C₂H₆, with or without a helper, whose own adsorption counts in energies from the gas", "what_changes": "the helping molecule", "about": "These values are gathered from the members' own records, and the series may have further members that aren't given here. A pair of members is compared in the methods that have both. The methods disagree on it if two put it in opposite orders, each by more than any stated margin, and it's otherwise too close to tell if one is within that margin. Signs are counted likewise. A percentage is null where the mean size is within the margin. Agreement between methods doesn't show that they're right.", "quantities": [{"quantity": "the barrier from the lowest earlier minimum on the surface to the saddle, in eV", "methods_and_checks": ["Plane-wave PAW DFT on slabs in the DFT code, with no zero-point terms. A learned potential proposed the structures, r²SCAN+rVV10 converged them, and any other method is a single point on those. This sort of step missed our check against measurements. Against 4 measured apparent activation energies, of silanes with silica's OH and of water with Al–CH₃, with zero-point terms added, r²SCAN+rVV10 was off by 0.27 eV on average (31% of their mean size), and too low in 2. On the same structures the error was 0.26 eV (30%) in HSE06-D3(BJ), 0.28 eV (33%) in rev-vdW-DF2, 0.48 eV (56%) in RPBE. Of 5 differences over 0.3 eV between those cases, r²SCAN+rVV10 had the right sign in 3, and was off by 0.45 eV (55%) on average. One reference was measured in supercritical CO₂, and one is our slope through two measured rates. No barrier of a metal precursor, or on a nitride, was checked. As a rough test of energies, one molecule's ligand exchanges in r²SCAN+rVV10 released this share of a whole cycle's measured heat, which includes the film's condensation: 72% for Al₂O₃. RPBE has no dispersion term, so can put a state that dispersion binds, as it does a large adsorbed molecule, far too high. The methods' agreement is therefore also counted without it. A value “on a cluster” is a hybrid's on the slab, corrected to the named method on a cluster that is cut from it, and so isn't independent of that hybrid's."], "members": [{"member": "none", "r²SCAN+rVV10": 1.14, "CCSD(T) on a cluster": 1.41, "HSE06-D3(BJ)": 1.24, "rev-vdW-DF2": 1.1, "RPBE": 1.21, "ωB97M-V": 1.4}, {"member": "one H₂O from the gas, which passes the proton on", "r²SCAN+rVV10": 1.05, "CCSD(T) on a cluster": 1.32, "HSE06-D3(BJ)": 1.17, "rev-vdW-DF2": 1.01, "RPBE": 1.07, "ωB97M-V": 1.27}], "agreement": {"margin": 0.03, "all methods but CCSD(T) on a cluster and RPBE": {"on_each_member's_sign": {"agree": 2, "disagree": 0}, "on_each_pair's_order": {"agree": 1, "disagree": 0}}, "all methods": {"on_each_member's_sign": {"agree": 2, "disagree": 0}, "on_each_pair's_order": {"agree": 1, "disagree": 0}}, "HSE06-D3(BJ) against r²SCAN+rVV10": {"on_each_member's_sign": {"agree": 2, "disagree": 0}, "on_each_pair's_order": {"agree": 1, "disagree": 0}, "mean_difference": 0.11, "mean_absolute_difference_as_percent_of_the_mean_size": 10.0, "mean_absolute_difference_in_changes_between_members_as_percent_of_their_mean_size": 22.2}, "rev-vdW-DF2 against r²SCAN+rVV10": {"on_each_member's_sign": {"agree": 2, "disagree": 0}, "on_each_pair's_order": {"agree": 1, "disagree": 0}, "mean_difference": -0.04, "mean_absolute_difference_as_percent_of_the_mean_size": 3.7, "mean_absolute_difference_in_changes_between_members_as_percent_of_their_mean_size": 0.0}, "ωB97M-V against r²SCAN+rVV10": {"on_each_member's_sign": {"agree": 2, "disagree": 0}, "on_each_pair's_order": {"agree": 1, "disagree": 0}, "mean_difference": 0.24, "mean_absolute_difference_as_percent_of_the_mean_size": 21.9, "mean_absolute_difference_in_changes_between_members_as_percent_of_their_mean_size": 44.4}, "CCSD(T) on a cluster against r²SCAN+rVV10": {"on_each_member's_sign": {"agree": 2, "disagree": 0}, "on_each_pair's_order": {"agree": 1, "disagree": 0}, "mean_difference": 0.27, "mean_absolute_difference_as_percent_of_the_mean_size": 24.7, "mean_absolute_difference_in_changes_between_members_as_percent_of_their_mean_size": 0.0}, "RPBE against r²SCAN+rVV10": {"on_each_member's_sign": {"agree": 2, "disagree": 0}, "on_each_pair's_order": {"agree": 1, "disagree": 0}, "mean_difference": 0.045, "mean_absolute_difference_as_percent_of_the_mean_size": 4.1, "mean_absolute_difference_in_changes_between_members_as_percent_of_their_mean_size": 55.6}}}, {"quantity": "the largest rise on the whole way from the reactants to the products, any desorption included, in eV", "methods_and_checks": ["Plane-wave PAW DFT on slabs in the DFT code, with no zero-point terms. A learned potential proposed the structures, r²SCAN+rVV10 converged them, and any other method is a single point on those. This sort of step missed our check against measurements. Against 4 measured apparent activation energies, of silanes with silica's OH and of water with Al–CH₃, with zero-point terms added, r²SCAN+rVV10 was off by 0.27 eV on average (31% of their mean size), and too low in 2. On the same structures the error was 0.26 eV (30%) in HSE06-D3(BJ), 0.28 eV (33%) in rev-vdW-DF2, 0.48 eV (56%) in RPBE. Of 5 differences over 0.3 eV between those cases, r²SCAN+rVV10 had the right sign in 3, and was off by 0.45 eV (55%) on average. One reference was measured in supercritical CO₂, and one is our slope through two measured rates. No barrier of a metal precursor, or on a nitride, was checked. As a rough test of energies, one molecule's ligand exchanges in r²SCAN+rVV10 released this share of a whole cycle's measured heat, which includes the film's condensation: 72% for Al₂O₃. RPBE has no dispersion term, so can put a state that dispersion binds, as it does a large adsorbed molecule, far too high. The methods' agreement is therefore also counted without it. A value “on a cluster” is a hybrid's on the slab, corrected to the named method on a cluster that is cut from it, and so isn't independent of that hybrid's."], "members": [{"member": "none", "r²SCAN+rVV10": 1.14, "CCSD(T) on a cluster": 1.41, "HSE06-D3(BJ)": 1.24, "rev-vdW-DF2": 1.1, "RPBE": 1.21, "ωB97M-V": 1.4}, {"member": "one H₂O from the gas, which passes the proton on", "r²SCAN+rVV10": 1.05, "CCSD(T) on a cluster": 1.32, "HSE06-D3(BJ)": 1.17, "rev-vdW-DF2": 1.01, "RPBE": 1.07, "ωB97M-V": 1.27}], "agreement": {"margin": 0.03, "all methods but CCSD(T) on a cluster and RPBE": {"on_each_member's_sign": {"agree": 2, "disagree": 0}, "on_each_pair's_order": {"agree": 1, "disagree": 0}}, "all methods": {"on_each_member's_sign": {"agree": 2, "disagree": 0}, "on_each_pair's_order": {"agree": 1, "disagree": 0}}, "HSE06-D3(BJ) against r²SCAN+rVV10": {"on_each_member's_sign": {"agree": 2, "disagree": 0}, "on_each_pair's_order": {"agree": 1, "disagree": 0}, "mean_difference": 0.11, "mean_absolute_difference_as_percent_of_the_mean_size": 10.0, "mean_absolute_difference_in_changes_between_members_as_percent_of_their_mean_size": 22.2}, "rev-vdW-DF2 against r²SCAN+rVV10": {"on_each_member's_sign": {"agree": 2, "disagree": 0}, "on_each_pair's_order": {"agree": 1, "disagree": 0}, "mean_difference": -0.04, "mean_absolute_difference_as_percent_of_the_mean_size": 3.7, "mean_absolute_difference_in_changes_between_members_as_percent_of_their_mean_size": 0.0}, "ωB97M-V against r²SCAN+rVV10": {"on_each_member's_sign": {"agree": 2, "disagree": 0}, "on_each_pair's_order": {"agree": 1, "disagree": 0}, "mean_difference": 0.24, "mean_absolute_difference_as_percent_of_the_mean_size": 21.9, "mean_absolute_difference_in_changes_between_members_as_percent_of_their_mean_size": 44.4}, "CCSD(T) on a cluster against r²SCAN+rVV10": {"on_each_member's_sign": {"agree": 2, "disagree": 0}, "on_each_pair's_order": {"agree": 1, "disagree": 0}, "mean_difference": 0.27, "mean_absolute_difference_as_percent_of_the_mean_size": 24.7, "mean_absolute_difference_in_changes_between_members_as_percent_of_their_mean_size": 0.0}, "RPBE against r²SCAN+rVV10": {"on_each_member's_sign": {"agree": 2, "disagree": 0}, "on_each_pair's_order": {"agree": 1, "disagree": 0}, "mean_difference": 0.045, "mean_absolute_difference_as_percent_of_the_mean_size": 4.1, "mean_absolute_difference_in_changes_between_members_as_percent_of_their_mean_size": 55.6}}}, {"quantity": "the saddle's energy from the gas, in eV", "methods_and_checks": ["Plane-wave PAW DFT on slabs in the DFT code, with no zero-point terms. A learned potential proposed the structures, r²SCAN+rVV10 converged them, and any other method is a single point on those. This sort of step missed our check against measurements. Against 4 measured apparent activation energies, of silanes with silica's OH and of water with Al–CH₃, with zero-point terms added, r²SCAN+rVV10 was off by 0.27 eV on average (31% of their mean size), and too low in 2. On the same structures the error was 0.26 eV (30%) in HSE06-D3(BJ), 0.28 eV (33%) in rev-vdW-DF2, 0.48 eV (56%) in RPBE. Of 5 differences over 0.3 eV between those cases, r²SCAN+rVV10 had the right sign in 3, and was off by 0.45 eV (55%) on average. One reference was measured in supercritical CO₂, and one is our slope through two measured rates. No barrier of a metal precursor, or on a nitride, was checked. As a rough test of energies, one molecule's ligand exchanges in r²SCAN+rVV10 released this share of a whole cycle's measured heat, which includes the film's condensation: 72% for Al₂O₃. RPBE has no dispersion term, so can put a state that dispersion binds, as it does a large adsorbed molecule, far too high. The methods' agreement is therefore also counted without it. A value “on a cluster” is a hybrid's on the slab, corrected to the named method on a cluster that is cut from it, and so isn't independent of that hybrid's."], "members": [{"member": "none", "r²SCAN+rVV10": 0.22, "CCSD(T) on a cluster": 0.56, "HSE06-D3(BJ)": 0.34, "rev-vdW-DF2": 0.31, "RPBE": 0.63, "ωB97M-V": 0.56}, {"member": "one H₂O from the gas, which passes the proton on", "r²SCAN+rVV10": -0.47, "CCSD(T) on a cluster": -0.08, "HSE06-D3(BJ)": -0.34, "rev-vdW-DF2": -0.35, "RPBE": 0.2, "ωB97M-V": -0.13}], "agreement": {"margin": 0.03, "all methods but CCSD(T) on a cluster and RPBE": {"on_each_member's_sign": {"agree": 2, "disagree": 0}, "on_each_pair's_order": {"agree": 1, "disagree": 0}}, "all methods": {"on_each_member's_sign": {"agree": 1, "disagree": 1}, "on_each_pair's_order": {"agree": 1, "disagree": 0}}, "HSE06-D3(BJ) against r²SCAN+rVV10": {"on_each_member's_sign": {"agree": 2, "disagree": 0}, "on_each_pair's_order": {"agree": 1, "disagree": 0}, "mean_difference": 0.125, "mean_absolute_difference_as_percent_of_the_mean_size": 36.2, "mean_absolute_difference_in_changes_between_members_as_percent_of_their_mean_size": 1.4}, "rev-vdW-DF2 against r²SCAN+rVV10": {"on_each_member's_sign": {"agree": 2, "disagree": 0}, "on_each_pair's_order": {"agree": 1, "disagree": 0}, "mean_difference": 0.105, "mean_absolute_difference_as_percent_of_the_mean_size": 30.4, "mean_absolute_difference_in_changes_between_members_as_percent_of_their_mean_size": 4.3}, "ωB97M-V against r²SCAN+rVV10": {"on_each_member's_sign": {"agree": 2, "disagree": 0}, "on_each_pair's_order": {"agree": 1, "disagree": 0}, "mean_difference": 0.34, "mean_absolute_difference_as_percent_of_the_mean_size": 98.6, "mean_absolute_difference_in_changes_between_members_as_percent_of_their_mean_size": 0.0}, "CCSD(T) on a cluster against r²SCAN+rVV10": {"on_each_member's_sign": {"agree": 2, "disagree": 0}, "on_each_pair's_order": {"agree": 1, "disagree": 0}, "mean_difference": 0.365, "mean_absolute_difference_as_percent_of_the_mean_size": 105.8, "mean_absolute_difference_in_changes_between_members_as_percent_of_their_mean_size": 7.2}, "RPBE against r²SCAN+rVV10": {"on_each_member's_sign": {"agree": 1, "disagree": 1}, "on_each_pair's_order": {"agree": 1, "disagree": 0}, "mean_difference": 0.54, "mean_absolute_difference_as_percent_of_the_mean_size": 156.5, "mean_absolute_difference_in_changes_between_members_as_percent_of_their_mean_size": 37.7}}}, {"quantity": "the adsorption energy, in eV", "methods_and_checks": ["Plane-wave PAW DFT on slabs in the DFT code, with no zero-point terms. A learned potential proposed the structures, r²SCAN+rVV10 converged them, and any other method is a single point on those. This sort of step missed our check against measurements. Against 4 measured apparent activation energies, of silanes with silica's OH and of water with Al–CH₃, with zero-point terms added, r²SCAN+rVV10 was off by 0.27 eV on average (31% of their mean size), and too low in 2. On the same structures the error was 0.26 eV (30%) in HSE06-D3(BJ), 0.28 eV (33%) in rev-vdW-DF2, 0.48 eV (56%) in RPBE. Of 5 differences over 0.3 eV between those cases, r²SCAN+rVV10 had the right sign in 3, and was off by 0.45 eV (55%) on average. One reference was measured in supercritical CO₂, and one is our slope through two measured rates. No barrier of a metal precursor, or on a nitride, was checked. As a rough test of energies, one molecule's ligand exchanges in r²SCAN+rVV10 released this share of a whole cycle's measured heat, which includes the film's condensation: 72% for Al₂O₃. RPBE has no dispersion term, so can put a state that dispersion binds, as it does a large adsorbed molecule, far too high. The methods' agreement is therefore also counted without it. A value “on a cluster” is a hybrid's on the slab, corrected to the named method on a cluster that is cut from it, and so isn't independent of that hybrid's."], "members": [{"member": "none", "note": "In its adsorbed state a bond of the surface's own has already changed.", "r²SCAN+rVV10": -0.91, "CCSD(T) on a cluster": -0.85, "HSE06-D3(BJ)": -0.9, "rev-vdW-DF2": -0.79, "RPBE": -0.58, "ωB97M-V": -0.84}, {"member": "one H₂O from the gas, which passes the proton on", "note": "In its adsorbed state a bond of the surface's own has already changed.", "r²SCAN+rVV10": -1.53, "CCSD(T) on a cluster": -1.4, "HSE06-D3(BJ)": -1.5, "rev-vdW-DF2": -1.36, "RPBE": -0.87, "ωB97M-V": -1.4}], "agreement": {"margin": 0.03, "all methods but CCSD(T) on a cluster and RPBE": {"on_each_member's_sign": {"agree": 2, "disagree": 0}, "on_each_pair's_order": {"agree": 1, "disagree": 0}}, "all methods": {"on_each_member's_sign": {"agree": 2, "disagree": 0}, "on_each_pair's_order": {"agree": 1, "disagree": 0}}, "HSE06-D3(BJ) against r²SCAN+rVV10": {"on_each_member's_sign": {"agree": 2, "disagree": 0}, "on_each_pair's_order": {"agree": 1, "disagree": 0}, "mean_difference": 0.02, "mean_absolute_difference_as_percent_of_the_mean_size": 1.6, "mean_absolute_difference_in_changes_between_members_as_percent_of_their_mean_size": 3.2}, "rev-vdW-DF2 against r²SCAN+rVV10": {"on_each_member's_sign": {"agree": 2, "disagree": 0}, "on_each_pair's_order": {"agree": 1, "disagree": 0}, "mean_difference": 0.145, "mean_absolute_difference_as_percent_of_the_mean_size": 11.9, "mean_absolute_difference_in_changes_between_members_as_percent_of_their_mean_size": 8.1}, "ωB97M-V against r²SCAN+rVV10": {"on_each_member's_sign": {"agree": 2, "disagree": 0}, "on_each_pair's_order": {"agree": 1, "disagree": 0}, "mean_difference": 0.1, "mean_absolute_difference_as_percent_of_the_mean_size": 8.2, "mean_absolute_difference_in_changes_between_members_as_percent_of_their_mean_size": 9.7}, "CCSD(T) on a cluster against r²SCAN+rVV10": {"on_each_member's_sign": {"agree": 2, "disagree": 0}, "on_each_pair's_order": {"agree": 1, "disagree": 0}, "mean_difference": 0.095, "mean_absolute_difference_as_percent_of_the_mean_size": 7.8, "mean_absolute_difference_in_changes_between_members_as_percent_of_their_mean_size": 11.3}, "RPBE against r²SCAN+rVV10": {"on_each_member's_sign": {"agree": 2, "disagree": 0}, "on_each_pair's_order": {"agree": 1, "disagree": 0}, "mean_difference": 0.495, "mean_absolute_difference_as_percent_of_the_mean_size": 40.6, "mean_absolute_difference_in_changes_between_members_as_percent_of_their_mean_size": 53.2}}}, {"quantity": "the reaction energy, in eV", "methods_and_checks": ["Plane-wave PAW DFT on slabs in the DFT code, with no zero-point terms. A learned potential proposed the structures, r²SCAN+rVV10 converged them, and any other method is a single point on those. This sort of step missed our check against measurements. Against 4 measured apparent activation energies, of silanes with silica's OH and of water with Al–CH₃, with zero-point terms added, r²SCAN+rVV10 was off by 0.27 eV on average (31% of their mean size), and too low in 2. On the same structures the error was 0.26 eV (30%) in HSE06-D3(BJ), 0.28 eV (33%) in rev-vdW-DF2, 0.48 eV (56%) in RPBE. Of 5 differences over 0.3 eV between those cases, r²SCAN+rVV10 had the right sign in 3, and was off by 0.45 eV (55%) on average. One reference was measured in supercritical CO₂, and one is our slope through two measured rates. No barrier of a metal precursor, or on a nitride, was checked. As a rough test of energies, one molecule's ligand exchanges in r²SCAN+rVV10 released this share of a whole cycle's measured heat, which includes the film's condensation: 72% for Al₂O₃. RPBE has no dispersion term, so can put a state that dispersion binds, as it does a large adsorbed molecule, far too high. The methods' agreement is therefore also counted without it. A value “on a cluster” is a hybrid's on the slab, corrected to the named method on a cluster that is cut from it, and so isn't independent of that hybrid's."], "members": [{"member": "none", "r²SCAN+rVV10": -1.19, "HSE06-D3(BJ)": -1.1, "rev-vdW-DF2": -1.1, "RPBE": -1.32, "ωB97M-V": -1.09}, {"member": "one H₂O from the gas, which passes the proton on", "r²SCAN+rVV10": -1.19, "HSE06-D3(BJ)": -1.11, "rev-vdW-DF2": -1.1, "RPBE": -1.32, "ωB97M-V": -1.09}], "agreement": {"margin": 0.03, "all methods but RPBE": {"on_each_member's_sign": {"agree": 2, "disagree": 0}, "on_each_pair's_order": {"agree": 0, "disagree": 0, "too_close_to_tell": 1}}, "all methods": {"on_each_member's_sign": {"agree": 2, "disagree": 0}, "on_each_pair's_order": {"agree": 0, "disagree": 0, "too_close_to_tell": 1}}, "HSE06-D3(BJ) against r²SCAN+rVV10": {"on_each_member's_sign": {"agree": 2, "disagree": 0}, "on_each_pair's_order": {"agree": 0, "disagree": 0, "too_close_to_tell": 1}, "mean_difference": 0.085, "mean_absolute_difference_as_percent_of_the_mean_size": 7.1, "mean_absolute_difference_in_changes_between_members_as_percent_of_their_mean_size": null}, "rev-vdW-DF2 against r²SCAN+rVV10": {"on_each_member's_sign": {"agree": 2, "disagree": 0}, "on_each_pair's_order": {"agree": 0, "disagree": 0, "too_close_to_tell": 1}, "mean_difference": 0.09, "mean_absolute_difference_as_percent_of_the_mean_size": 7.6, "mean_absolute_difference_in_changes_between_members_as_percent_of_their_mean_size": null}, "ωB97M-V against r²SCAN+rVV10": {"on_each_member's_sign": {"agree": 2, "disagree": 0}, "on_each_pair's_order": {"agree": 0, "disagree": 0, "too_close_to_tell": 1}, "mean_difference": 0.1, "mean_absolute_difference_as_percent_of_the_mean_size": 8.4, "mean_absolute_difference_in_changes_between_members_as_percent_of_their_mean_size": null}, "RPBE against r²SCAN+rVV10": {"on_each_member's_sign": {"agree": 2, "disagree": 0}, "on_each_pair's_order": {"agree": 0, "disagree": 0, "too_close_to_tell": 1}, "mean_difference": -0.13, "mean_absolute_difference_as_percent_of_the_mean_size": 10.9, "mean_absolute_difference_in_changes_between_members_as_percent_of_their_mean_size": null}}}]}